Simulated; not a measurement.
{"formula": "Y2PdSn6", "space_group": "Cmmm", "property": "orbital make-up of the electronic states", "method": {"name": "r²SCAN, with Löwdin's projections of the states", "program": "our DFT code", "known_error": "In our tests on 61 crystals, our DFT code and VASP agreed within 0.05 eV on a centre and 1 point on a share nine times in ten, but another choice of orbitals often changes a share by 10 to 60% of itself, and typically moves a centre by 0.1 eV, or by 0.3 for an early metal's d and 0.7 for a metal's p."}, "notes": ["Our DFT code projects the states on free atoms' orbitals, made orthogonal by Löwdin's method, and our own script averages over energy, so counts and shares are approximate.", "A shell's centre is the mean energy of the middle 80% of its filled states, over all its element's atoms, and its marks are the means around their 10% and 90% points. Its count includes its share of the bonds, so a formally empty shell has one too.", "Energies are from the Fermi level, and states are counted down to −12 eV, or −17 for Y 4d, Sn 5s and Sn 5p. A shell may have gaps between its marks, so its centre is a mean and needn't be a level. Weight in a distant band can pull a mark far out, and the centre too.", "Densities of states are of both spins, and are converged to about 5%, except beside narrow peaks and in dips. Those at the Fermi level are averaged over about 0.1 eV, so beside a steep edge they take in its tail.", "The rest of the states lies in shells that aren't named, such as most elements' outer s, or in no orbital, as between the atoms. Most metals' empty p shells aren't projected on, so their neighbours' counts and shares take in part of that weight.", "The d shell of Y is wide enough to take in part of the neighbours' states, so its weight in the filled states and at the Fermi level can be too high.", "These states are calculated without spin–orbit coupling, which would split Sn 5p."], "values": {"filled_shells": {"Y 4d": {"electrons_per_atom": 2.2, "centre_eV": -2.21, "lower_mark_eV": -7.0, "upper_mark_eV": -0.4}, "Pd 4d": {"electrons_per_atom": 9.3, "centre_eV": -3.79, "lower_mark_eV": -5.5, "upper_mark_eV": -2.3}, "Sn 5s": {"electrons_per_atom": 1.4, "centre_eV": -7.33, "lower_mark_eV": -9.7, "upper_mark_eV": -2.7}, "Sn 5p": {"electrons_per_atom": 2.6, "centre_eV": -2.91, "lower_mark_eV": -7.3, "upper_mark_eV": -0.7}}, "states_at_the_fermi_level_per_eV_per_atom": 0.31, "mean_states_per_eV_per_atom_in_ranges_from_the_fermi_level": {"−1.5 to 0 eV": 0.5, "−0.3 to 0 eV": 0.37, "0 to 0.3 eV": 0.32, "0 to 1.5 eV": 0.4}, "shares_at_the_fermi_level_percent": {"Sn 5p": 54, "Y 4d": 32, "Sn 5s": 7, "Pd 4d": 4, "the rest": 4}, "states_at_the_fermi_level_per_eV_per_atom_of_its_element": {"Y 4d": 0.44, "Pd 4d": 0.099, "Sn 5s": 0.033, "Sn 5p": 0.25}}, "structure": {"cell": {"a": 4.376, "b": 23.092, "c": 4.454}, "sites": [["Y", "4i", 0, 0.1779, 0], ["Pd", "2c", 0.5, 0, 0.5], ["Sn", "4i", 0, 0.4283, 0], ["Sn", "4j", 0, 0.0736, 0.5], ["Sn", "4j", 0, 0.2932, 0.5]], "relaxed_in": "r²SCAN", "starting_structure": "a calculated one from the Open Quantum Materials Database"}, "ground_state": {"method": "r²SCAN", "program": "our DFT code", "energy_above_hull_meV_per_atom": 0, "magnetic_order": "none"}, "notes_on_the_results": {"notes": ["Within 1.5 eV of the Fermi level the density of states, per eV and atom and averaged over about 0.1 eV, is highest (0.73) at the lower end of that range. Within 1.5 eV of the Fermi level it is lowest (0.30) at +0.70 eV."]}, "run_times": {"this_property": ["Our DFT code, r²SCAN single point with density of states (9 atoms, 8×8×8 k-mesh, 15×15×15 k-mesh for the density of states): 47 s on 16 vCPUs (AMD EPYC)."]}}